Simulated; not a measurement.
{"formula": "K2Pt(CN)4Br2", "space_group": "P2_1/c", "property": "refractive index and optical absorption", "method": {"name": "r²SCAN by independent particles, moved to HSE06's gap, without excitons, local fields, phonons or spin–orbit coupling", "program": "dft", "known_error": "In our tests on 54 crystals with direct gaps over 1.2 eV, it missed the refractive index measured below the gap by 3% on average, while Abbe numbers were about a quarter too high, and absorption near the edge was often only half the measured."}, "notes": ["If p, d or f levels of Pt form a band edge, spin–orbit coupling mixes them, which can brighten a weak or forbidden transition, though not one that parity forbids, and can shrink the spread between polarisations.", "The onsets share the error of HSE06's gap. In our tests on nine compounds of Pd, Pt or Ir without moments, none an oxide, fluoride or chloride, HSE06 missed the measured gap by 0.3 eV on average, either way.", "The remaining notes are on the crystal's structure and ground state.", "In our tests on compounds of Rh, Ir, Pd, Pt or Au with oxygen or a halogen, the gap in r²SCAN was typically 30 to 50% narrower than HSE06's, which may itself be too wide."], "values": {"refractive_index_at_long_wavelengths": 1.8, "electronic_permittivity": 3.26, "refractive_index_at_589_nm": 1.86, "refractive_index_at_589_nm_by_polarisation": {"at 3° from c": 1.75, "nearly perpendicular to the bc plane": 1.81, "along b": 2.0}, "birefringence_at_long_wavelengths": 0.186, "birefringence_at_589_nm": 0.251, "abbe_number": 20, "onset_of_direct_absorption_at_1_per_μm_eV": 3.68, "onset_above_band_gap_eV": 0.48, "onset_of_direct_absorption_at_10_per_μm_eV": 4.44, "direct_absorption_at_589_nm_per_μm": 0, "efficiency_of_an_ideal_solar_cell_0.5_μm_thick_by_direct_absorption_percent": 0.7}, "structure": {"cell": {"a": 7.207, "b": 8.979, "c": 8.679, "beta": 106.76}, "sites": [["K", "4e", 0.4986, 0.2239, 0.6225], ["Pt", "2a", 0, 0, 0], ["C", "4e", 0.1959, 0.0468, 0.2099], ["C", "4e", 0.204, 0.0382, 0.8892], ["N", "4e", 0.3167, 0.073, 0.3275], ["N", "4e", 0.3284, 0.0606, 0.8324], ["Br", "4e", 0.1036, 0.7322, 0.0334]], "relaxed_in": "r²SCAN", "starting_structure": "a measured one from the Crystallography Open Database"}, "ground_state": {"method": "r²SCAN", "program": "dft", "energy_above_hull_meV_per_atom": 335, "magnetic_order": "none"}, "notes_on_the_results": {"notes": ["Every transition is moved up by 0.94 eV, which makes the least direct gap 3.20 eV, as in HSE06. That is also its band gap, to within 0.02 eV.", "The transition across r²SCAN's least direct gap, at Γ, is forbidden or nearly so: its Kane energy 2|p|²/m is under 0.01 eV. The first transition at that point whose mean Kane energy is 1 eV or more lies 1.21 eV higher.", "Direct absorption that is under 1 per μm, but can still matter in a thick piece, begins at the least direct gap of 3.20 eV.", "Some polarisation reaches 1 per μm at 3.63 eV, and at 4.04 eV all of them do, a spread of 0.42 eV. The first polarisation lies along b and the last perpendicular to the ab plane, 90° apart.", "Up to 10 eV, the mean ε₂, smoothed by 0.1 eV, has 5 peaks, of which the lowest in energy and the most prominent are 0.37 at 3.9 eV, 4.9 at 4.8 eV, 5.3 at 8.0 eV and 5.1 at 9.2 eV.", "Sunlight (AM1.5G) offers 1.1 mA/cm² above the band gap of 3.19 eV, of which a film 500 nm thick on a mirror, with no reflection at its front, absorbs 0.3. With only the radiative loss of a perfect absorber with that gap, a film's efficiency would be 0.7%."]}, "run_times": {"this_property": ["HSE06 single point with band energies (26 atoms, 20 k-points, bands at 7 k-points): 29 s on 32 vCPUs (Intel Xeon).", "r²SCAN single point with independent-particle optics (26 atoms, 36 k-points, 199 bands, k·p interpolation between the k-points): 2.9 min on 4 vCPUs (Intel Xeon).", "r²SCAN single point with independent-particle optics (26 atoms, 36 k-points, 1 k-point for the optics, 52 empty bands): 21 s on 16 vCPUs (AMD EPYC).", "Together these used 33 vCPU-minutes."]}}